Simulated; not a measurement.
{"series": "Responses to fields and strains: Fluorite oxides with 2 Sc on cation sites and 1 anion vacancy, in a cell of 32 formula units, as a (111) film at -2% strain", "what_changes": "the host", "about": "These values are gathered from the members' own records, and the series may have further members that aren't given here. A pair of members is compared in the methods that have both. The methods disagree on it if two put it in opposite orders, each by more than any stated margin, and it's otherwise too close to tell if one is within that margin. Signs are counted likewise. A percentage is null where the mean size is within the margin. Agreement between methods doesn't show that they're right.", "quantities": [{"quantity": "the polar phase's static permittivity normal to the film", "methods_and_checks": ["DFT, for one domain at 0 K, from structures that the learned potential PET-MAD proposed. Each functional has its own relaxations. Against measurements, the static permittivity of stress-free cells in r²SCAN+rVV10 had errors of −31 to +145% (8 values) in HfO2 and its alloys and −11 to +27% (6 values) in ZrO2 and its alloys."], "members": [{"member": "Hf0.5Zr0.5O2", "r²SCAN+rVV10": 22.4, "r²SCAN": 23.0, "PBEsol": 23.7, "LDA": 22.4}, {"member": "HfO2", "r²SCAN+rVV10": 20.7, "r²SCAN": 21.3, "PBEsol": 22.1, "LDA": 20.9}, {"member": "ZrO2", "r²SCAN+rVV10": 24.3, "r²SCAN": 25.0, "PBEsol": 25.6, "LDA": 24.1}], "agreement": {"margin": 0.2, "all methods": {"on_each_member's_sign": {"agree": 3, "disagree": 0}, "on_each_pair's_order": {"agree": 3, "disagree": 0}}, "r²SCAN against r²SCAN+rVV10": {"on_each_member's_sign": {"agree": 3, "disagree": 0}, "on_each_pair's_order": {"agree": 3, "disagree": 0}, "mean_difference": 0.633, "mean_absolute_difference_as_percent_of_the_mean_size": 2.8, "mean_absolute_difference_in_changes_between_members_as_percent_of_their_mean_size": 2.8}, "PBEsol against r²SCAN+rVV10": {"on_each_member's_sign": {"agree": 3, "disagree": 0}, "on_each_pair's_order": {"agree": 3, "disagree": 0}, "mean_difference": 1.33, "mean_absolute_difference_as_percent_of_the_mean_size": 5.9, "mean_absolute_difference_in_changes_between_members_as_percent_of_their_mean_size": 2.8}, "LDA against r²SCAN+rVV10": {"on_each_member's_sign": {"agree": 3, "disagree": 0}, "on_each_pair's_order": {"agree": 3, "disagree": 0}, "mean_difference": 0.0, "mean_absolute_difference_as_percent_of_the_mean_size": 0.6, "mean_absolute_difference_in_changes_between_members_as_percent_of_their_mean_size": 11.1}}}, {"quantity": "the polar phase's e33, in C/m²", "methods_and_checks": ["DFT, for one domain at 0 K, from structures that the learned potential PET-MAD proposed. Each functional has its own relaxations. Signs are for an axis along the polarisation, as counted from the fluorite structure. This quantity wasn't checked against measurements in HfO2 or ZrO2."], "members": [{"member": "Hf0.5Zr0.5O2", "r²SCAN+rVV10": -1.67, "r²SCAN": -1.43, "PBEsol": -1.59, "LDA": -1.86}, {"member": "HfO2", "r²SCAN+rVV10": -1.52, "r²SCAN": -1.32, "PBEsol": -1.45, "LDA": -1.66}, {"member": "ZrO2", "r²SCAN+rVV10": -1.89, "r²SCAN": -1.61, "PBEsol": -1.79, "LDA": -2.14}], "agreement": {"margin": 0.015, "all methods": {"on_each_member's_sign": {"agree": 3, "disagree": 0}, "on_each_pair's_order": {"agree": 3, "disagree": 0}}, "r²SCAN against r²SCAN+rVV10": {"on_each_member's_sign": {"agree": 3, "disagree": 0}, "on_each_pair's_order": {"agree": 3, "disagree": 0}, "mean_difference": 0.24, "mean_absolute_difference_as_percent_of_the_mean_size": 14.2, "mean_absolute_difference_in_changes_between_members_as_percent_of_their_mean_size": 21.6}, "PBEsol against r²SCAN+rVV10": {"on_each_member's_sign": {"agree": 3, "disagree": 0}, "on_each_pair's_order": {"agree": 3, "disagree": 0}, "mean_difference": 0.0833, "mean_absolute_difference_as_percent_of_the_mean_size": 4.9, "mean_absolute_difference_in_changes_between_members_as_percent_of_their_mean_size": 8.1}, "LDA against r²SCAN+rVV10": {"on_each_member's_sign": {"agree": 3, "disagree": 0}, "on_each_pair's_order": {"agree": 3, "disagree": 0}, "mean_difference": -0.193, "mean_absolute_difference_as_percent_of_the_mean_size": 11.4, "mean_absolute_difference_in_changes_between_members_as_percent_of_their_mean_size": 29.7}}}, {"quantity": "the polar phase's d33 with its plane clamped, in pm/V", "methods_and_checks": ["DFT, for one domain at 0 K, from structures that the learned potential PET-MAD proposed. Each functional has its own relaxations. Signs are for an axis along the polarisation, as counted from the fluorite structure. This quantity wasn't checked against measurements in HfO2 or ZrO2."], "members": [{"member": "Hf0.5Zr0.5O2", "r²SCAN+rVV10": -2.7, "r²SCAN": -2.83, "PBEsol": -2.65, "LDA": -2.39}, {"member": "HfO2", "r²SCAN+rVV10": -2.28, "r²SCAN": -2.42, "PBEsol": -2.28, "LDA": -2.01}, {"member": "ZrO2", "r²SCAN+rVV10": -3.05, "r²SCAN": -3.15, "PBEsol": -2.94, "LDA": -2.72}], "agreement": {"margin": 0.05, "all methods": {"on_each_member's_sign": {"agree": 3, "disagree": 0}, "on_each_pair's_order": {"agree": 3, "disagree": 0}}, "r²SCAN against r²SCAN+rVV10": {"on_each_member's_sign": {"agree": 3, "disagree": 0}, "on_each_pair's_order": {"agree": 3, "disagree": 0}, "mean_difference": -0.123, "mean_absolute_difference_as_percent_of_the_mean_size": 4.6, "mean_absolute_difference_in_changes_between_members_as_percent_of_their_mean_size": 5.2}, "PBEsol against r²SCAN+rVV10": {"on_each_member's_sign": {"agree": 3, "disagree": 0}, "on_each_pair's_order": {"agree": 3, "disagree": 0}, "mean_difference": 0.0533, "mean_absolute_difference_as_percent_of_the_mean_size": 2.0, "mean_absolute_difference_in_changes_between_members_as_percent_of_their_mean_size": 14.3}, "LDA against r²SCAN+rVV10": {"on_each_member's_sign": {"agree": 3, "disagree": 0}, "on_each_pair's_order": {"agree": 3, "disagree": 0}, "mean_difference": 0.303, "mean_absolute_difference_as_percent_of_the_mean_size": 11.3, "mean_absolute_difference_in_changes_between_members_as_percent_of_their_mean_size": 7.8}}}, {"quantity": "the tetragonal phase's static permittivity normal to the film, with its fourfold axis at about 55° to the film's normal", "methods_and_checks": ["DFT, for one domain at 0 K, from structures that the learned potential PET-MAD proposed. Each functional has its own relaxations. Against measurements, the static permittivity of stress-free cells in r²SCAN+rVV10 had errors of −31 to +145% (8 values) in HfO2 and its alloys and −11 to +27% (6 values) in ZrO2 and its alloys."], "members": [{"member": "Hf0.5Zr0.5O2", "note": "In r²SCAN+rVV10, r²SCAN and PBEsol the tetragonal cell has distorted with the cell's own period, and only 34 to 53% of the Hf and Zr that could have eight bonds keep them. That can halve its permittivity. The other methods are in a less distorted form.", "r²SCAN+rVV10": 35.9, "r²SCAN": 33.0, "PBEsol": 35.7, "LDA": 65.8}, {"member": "HfO2", "note": "In r²SCAN+rVV10, r²SCAN and PBEsol the tetragonal cell has distorted with the cell's own period, and only 4 to 61% of the Hf and Zr that could have eight bonds keep them. That can halve its permittivity. The other methods are in a less distorted form.", "r²SCAN+rVV10": 35.5, "r²SCAN": 25.4, "PBEsol": 37.7, "LDA": 43.4}, {"member": "ZrO2", "r²SCAN+rVV10": 65.1, "r²SCAN": 53.2, "PBEsol": 74.7, "LDA": 47.4}], "agreement": {"margin": 0.5, "all methods": {"on_each_member's_sign": {"agree": 3, "disagree": 0}, "on_each_pair's_order": {"agree": 1, "disagree": 2}}, "r²SCAN against r²SCAN+rVV10": {"on_each_member's_sign": {"agree": 3, "disagree": 0}, "on_each_pair's_order": {"agree": 2, "disagree": 0, "too_close_to_tell": 1}, "mean_difference": -8.3, "mean_absolute_difference_as_percent_of_the_mean_size": 18.2, "mean_absolute_difference_in_changes_between_members_as_percent_of_their_mean_size": 30.4}, "PBEsol against r²SCAN+rVV10": {"on_each_member's_sign": {"agree": 3, "disagree": 0}, "on_each_pair's_order": {"agree": 2, "disagree": 0, "too_close_to_tell": 1}, "mean_difference": 3.87, "mean_absolute_difference_as_percent_of_the_mean_size": 8.8, "mean_absolute_difference_in_changes_between_members_as_percent_of_their_mean_size": 33.1}, "LDA against r²SCAN+rVV10": {"on_each_member's_sign": {"agree": 3, "disagree": 0}, "on_each_pair's_order": {"agree": 1, "disagree": 1, "too_close_to_tell": 1}, "mean_difference": 6.7, "mean_absolute_difference_as_percent_of_the_mean_size": 40.7, "mean_absolute_difference_in_changes_between_members_as_percent_of_their_mean_size": 160.8}}}, {"quantity": "the monoclinic phase's static permittivity normal to the film, with its long axis (when stress-free) at about 55° to the film's normal, its twofold axis at about 55° to the film's normal and the normal within its acute angle", "methods_and_checks": ["DFT, for one domain at 0 K, from structures that the learned potential PET-MAD proposed. Each functional has its own relaxations. Against measurements, the static permittivity of stress-free cells in r²SCAN+rVV10 had errors of −31 to +145% (8 values) in HfO2 and its alloys and −11 to +27% (6 values) in ZrO2 and its alloys."], "members": [{"member": "Hf0.5Zr0.5O2", "note": "In every method the monoclinic cell lies 36 to 43% of the way from the pure phase to the tetragonal phase, so its permittivity can be far from an undistorted one's.", "r²SCAN+rVV10": 21.6, "r²SCAN": 21.4, "PBEsol": 22.0}, {"member": "HfO2", "note": "In every method the monoclinic cell lies 29 to 34% of the way from the pure phase to the tetragonal phase, so its permittivity can be far from an undistorted one's.", "r²SCAN+rVV10": 20.3, "r²SCAN": 20.6, "PBEsol": 21.3, "LDA": 20.6}], "agreement": {"margin": 0.2, "all methods": {"on_each_member's_sign": {"agree": 2, "disagree": 0}, "on_each_pair's_order": {"agree": 1, "disagree": 0}}, "r²SCAN against r²SCAN+rVV10": {"on_each_member's_sign": {"agree": 2, "disagree": 0}, "on_each_pair's_order": {"agree": 1, "disagree": 0}, "mean_difference": 0.05, "mean_absolute_difference_as_percent_of_the_mean_size": 1.2, "mean_absolute_difference_in_changes_between_members_as_percent_of_their_mean_size": 38.5}, "PBEsol against r²SCAN+rVV10": {"on_each_member's_sign": {"agree": 2, "disagree": 0}, "on_each_pair's_order": {"agree": 1, "disagree": 0}, "mean_difference": 0.7, "mean_absolute_difference_as_percent_of_the_mean_size": 3.3, "mean_absolute_difference_in_changes_between_members_as_percent_of_their_mean_size": 46.2}}}]}